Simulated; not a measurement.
{"formula": "Sc3In3TiS8", "space_group": "R-3m", "property": "orbital make-up of the electronic states", "method": {"name": "r²SCAN, with Löwdin's projections of the states", "program": "our DFT code", "known_error": "In our tests on 61 crystals, our DFT code and VASP agreed within 0.05 eV on a centre and 1 point on a share nine times in ten, but another choice of orbitals often changes a share by 10 to 60% of itself, and typically moves a centre by 0.1 eV, or by 0.3 for an early metal's d and 0.7 for a metal's p."}, "notes": ["Our DFT code projects the states on free atoms' orbitals, made orthogonal by Löwdin's method, and our own script averages over energy, so counts and shares are approximate.", "A shell's centre is the mean energy of the middle 80% of its filled states, over all its element's atoms, and its marks are the means around their 10% and 90% points. Its count includes its share of the bonds, so a formally empty shell has one too.", "Energies are from the Fermi level, and states are counted down to −17 eV. A shell may have gaps between its marks, so its centre is a mean and needn't be a level. Weight in a distant band can pull a mark far out, and the centre too.", "Densities of states are of both spins, and are converged to about 5%, except beside narrow peaks and in dips. Those at the Fermi level are averaged over about 0.1 eV, so beside a steep edge they take in its tail.", "The rest of the states lies in shells that aren't named, such as most elements' outer s, or in no orbital, as between the atoms. Most metals' empty p shells aren't projected on, so their neighbours' counts and shares take in part of that weight.", "The d shell of Sc is wide enough to take in part of the neighbours' states, so its weight in the filled states and at the Fermi level can be too high.", "These states are calculated without spin–orbit coupling, which would split In 5p."], "caution": "The crystal's structure or ground state is in some doubt; see the notes after the results.", "structure": {"cell": {"a": 7.357, "c": 22.138}, "sites": [["Sc", "9d", 0.5, 0, 0.5], ["In", "9e", 0.5, 0, 0], ["Ti", "3b", 0, 0, 0.5], ["S", "6c", 0, 0, 0.2313], ["S", "18h", 0.1592, 0.8408, 0.5638]], "relaxed_in": "r²SCAN", "starting_structure": "a calculated one from the Alexandria database"}, "values": {"filled_shells": {"Sc 3d": {"electrons_per_atom": 1.6, "centre_eV": null, "lower_mark_eV": null, "upper_mark_eV": -1.7}, "In 5s": {"electrons_per_atom": 1.7, "centre_eV": -3.67, "lower_mark_eV": -6.5, "upper_mark_eV": -1.1}, "In 5p": {"electrons_per_atom": 1.0, "centre_eV": null, "lower_mark_eV": null, "upper_mark_eV": -2.9}, "Ti 3d": {"electrons_per_atom": 2.5, "centre_eV": -3.67, "lower_mark_eV": null, "upper_mark_eV": -1.7}, "S 3p": {"electrons_per_atom": 4.7, "centre_eV": -3.57, "lower_mark_eV": -5.3, "upper_mark_eV": -1.9}}, "states_at_the_fermi_level_per_eV_per_atom": 0.024, "mean_states_per_eV_per_atom_in_ranges_from_the_fermi_level": {"−1.5 to 0 eV": 0.18, "−0.3 to 0 eV": 0.019, "0 to 0.3 eV": 0.15, "0 to 1.5 eV": 0.48}, "shares_at_the_fermi_level_percent": {"Ti 3d": 44, "S 3p": 20, "Sc 3d": 18, "In 5s": 8, "In 5p": 7, "the rest": 4}, "states_at_the_fermi_level_per_eV_per_atom_of_its_element": {"Sc 3d": 0.021, "In 5s": 0.009, "In 5p": 0.008, "Ti 3d": 0.16, "S 3p": 0.009}}, "ground_state": {"method": "r²SCAN", "program": "our DFT code", "energy_above_hull_meV_per_atom": 56, "magnetic_order": "none"}, "notes_on_the_results": {"notes": ["Part of Sc 3d lies far down, among the s bands, which pull its lower mark down to −10.5 eV, and can pull its centre too, which comes out at −3.89 eV, so neither is given as a value.", "Part of In 5p lies far down, among the s bands, which pull its lower mark down to −13.4 eV, and can pull its centre too, which comes out at −6.12 eV, so neither is given as a value.", "Part of Ti 3d lies far down, among the s bands, which pull its lower mark down to −8.2 eV, so that isn't given as a value.", "Within 1.5 eV of the Fermi level the density of states, per eV and atom and averaged over about 0.1 eV, is highest (0.98) at +1.35 eV. Within 1.5 eV of the Fermi level it is lowest (0.016) at −0.10 eV.", "The remaining notes are on the crystal's structure and ground state.", "The ground state's bands, in r²SCAN, touch or overlap only slightly, and that functional can close a real gap."]}, "run_times": {"this_property": ["Our DFT code, r²SCAN single point with density of states (15 atoms, 6×6×6 k-mesh, 11×11×11 k-mesh for the density of states): 31 s on 16 vCPUs (AMD EPYC)."]}}